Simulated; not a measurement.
{"formula": "CaO2", "space_group": "C2/c", "property": "spin–orbit splittings at the band edges", "method": {"name": "r²SCAN with spin–orbit coupling", "program": "dft", "known_error": "In our tests on 11 semiconductors with no atom heavier than tellurium, r²SCAN's split-off energies were typically 5% under the measured ones (in Carrier and Wei, arXiv:cond-mat/0403409), while its gaps are usually too narrow, and its spin splittings have had only one test against measurement (Sakano et al., arXiv:1205.3005)."}, "notes": ["The bands, and so the gap, were made self-consistent with spin–orbit coupling, with no atom moved.", "The crystal has an inversion, which with time reversal keeps every level twofold, so no band's spins are split.", "Coordinates of k are in the reciprocal axes of the conventional cell.", "The remaining notes are on the crystal's structure and ground state.", "The gap in r²SCAN is typically 20 to 30% too narrow, by our tests."], "structure": {"cell": {"a": 7.085, "b": 3.557, "c": 6.691, "beta": 118.87}, "sites": [["Ca", "4e", 0, 0.1578, 0.25], ["O", "8f", 0.1662, 0.3433, 0.0197]], "relaxed_in": "r²SCAN", "starting_structure": "a calculated one from the Open Quantum Materials Database"}, "values": {"r²SCAN_gap_without_the_coupling_eV": 3.71, "r²SCAN_gap_with_the_coupling_eV": 3.71, "valence_top_at": "zone-boundary point k = (0.5, 0.5, −0.5)", "conduction_bottom_at": "near k = (0.67, 0.33, −0.31)", "valence_spin_splitting_meV": 0, "valence_spin_splitting_coefficient_α_eV_Å": 0, "conduction_spin_splitting_meV": 0, "conduction_spin_splitting_coefficient_α_eV_Å": 0}, "ground_state": {"method": "r²SCAN", "program": "dft", "energy_above_hull_meV_per_atom": 0, "magnetic_order": "none"}, "notes_on_the_results": {"notes": ["Without the coupling, neither edge is a threefold level that lies clear of the other bands, so no split-off energy is given."]}, "run_times": {"this_property": ["r²SCAN+SOC single point with band energies (6 atoms, 144 k-points, with a search for the band edges over many further k-points): 8 s on 16 vCPUs (AMD EPYC)."]}}